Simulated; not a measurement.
{"material": "amorphous P₀.₆Zr₀.₄O₂.₃ on monolayer WS₂", "family": "amorphous insulators on monolayer channels", "design": {"channel": "WS2", "host": "P", "guest": "Zr", "share": 0.4, "nitrogen": 0}, "what": "one periodic stack of amorphous P₀.₆Zr₀.₄O₂.₃ and monolayer WS₂, with two interfaces", "formula": "W12Zr15H8O89P22S24", "method": "A stack is periodic, with one perfect trigonal prismatic sheet of 12 formula units between the two faces of a film of the insulator. The film was melted and quenched alone by the learned potential PET-MAD, with every mass set to 25 u, and four hydrogens on each face, which extra anions balance (two H₂O in an oxide). Restraints kept it within 21 Å, the anions apart, and each hydrogen on an anion near its face. That potential, with D3's dispersion, laid the sheet on the film and set the stack's height. Then r²SCAN+rVV10 relaxed its atoms for up to about eight steps at Γ, and r²SCAN at one other k-point lined up the sheet and the film's middle by the potentials at their atoms. The insulator's edges are medians over 6 cells of the glass alone, which PET-MAD quenched and r²SCAN relaxed. They are from PBE0 with 1/ε∞ of exact exchange, in one snapshot of PET-MAD's zero-point and 300 K vibrations. The sheet is cut from the 2H crystal, as r²SCAN+rVV10 relaxes that. Its edges are the free sheet's in HSE06, each moved as spin–orbit coupling moves r²SCAN's. The code is our DFT code, but for the crystal, the spin–orbit shifts and the glass's ε∞, which are VASP's.", "check_against_measurements": {"summary": "This method failed its check, against 20 barriers for holes by photoemission on MoS₂ and WS₂ of one or more layers. A change of insulator was 1.31 eV off (root mean square), where 0.5 was allowed and predicting no change gives 1.28. The values were 1.0 eV off, and the worst, one each of TiO₂ and ZnO, 2.5 eV. Three changes of channel on silica were 0.95 eV off, against 0.57. Six conduction edges by internal photoemission were from 0.4 eV too low to 1.4 eV too high. These figures are from before hydrogen was tethered to the anions in the melt. The channel's gap, which the barrier for electrons subtracts, is unchecked, as are the density, the permittivity and the bonds.", "properties": {}}, "caveats": ["The barriers rest on the dipoles of the film's faces, which the potential and the assumed amount of hydrogen set, and the standard errors leave that out. The potential feels no long-range field, and nothing keeps a film unpolarised. So a stack's barriers are for the film's middle, between faces whose own can differ by 2 eV. An insulator that is grown on a sheet may meet it quite differently, and its screening of the sheet's gap isn't included.", "A stack has a gap if r²SCAN gives it over 0.3 eV at its one k-point. The others are averaged in, and the mean is unsound if they are the majority.", "By our own rule, a cell is partly crystallised if its cations' strongest Bragg peak is over half a perfect crystal's. Glassy ones have 0.15 to 0.4 of it, and some lie between.", "The hybrid's gaps of these glasses can miss those of real films by about 2 eV either way. Silica's is 9.9 eV against a measured 8.9 (Afanas'ev and Stesmans, 2000).", "The quick quench leaves defects in some films, such as molecules of water, or silicon with under four anions."], "this_stack": {"electron_barrier_ev": 0.468, "hole_barrier_ev": 5.022, "r2scan_gap_at_one_k_point_ev": 0.895}, "mean_of_all_stacks": {"electron_barrier_ev": 1.381, "hole_barrier_ev": 4.11, "percent_with_a_gap": 100.0}, "partly_crystallised": false, "strongest_bragg_peak_of_the_cations": 0.246, "closest_pair_across_without_hydrogen": {"atoms": "S–O", "angstrom": 3.01}, "hydrogens_on_no_anion": 0, "oxygens_with_two_or_more_hydrogens": 1, "quench_ps": 14.4, "structure_from_learned_potential": {"lattice_angstrom": [[10.97, 0.0, 0.0], [-5.485, 9.5, 0.0], [0.0, 0.0, 26.463]], "sites_fractional": [["W", 0.1634, 0.6681, 0.0608], ["S", 0.8307, 0.3342, 0.0013], ["S", 0.8292, 0.334, 0.1191], ["W", 0.3309, 0.0014, 0.0599], ["S", 0.998, 0.6687, 0.0016], ["S", 0.9967, 0.6682, 0.1194], ["W", 0.1644, 0.1683, 0.0601], ["S", 0.831, 0.8344, 0.0013], ["S", 0.8303, 0.8344, 0.1191], ["W", 0.331, 0.5011, 0.0601], ["S", 0.9973, 0.1681, 0.0013], ["S", 0.9978, 0.1681, 0.1194], ["W", 0.497, 0.8341, 0.0604], ["S", 0.1626, 0.5012, 0.0016], ["S", 0.1633, 0.5004, 0.1189], ["W", 0.4972, 0.3354, 0.0589], ["S", 0.164, 0.0008, 0.0012], ["S", 0.1649, 0.002, 0.1192], ["W", 0.6639, 0.6676, 0.0602], ["S", 0.3294, 0.3346, 0.0004], ["S", 0.3317, 0.3351, 0.1187], ["W", 0.8307, 0.0012, 0.0602], ["S", 0.4975, 0.6683, 0.0012], ["S", 0.4976, 0.6678, 0.1194], ["W", 0.6638, 0.168, 0.0598], ["S", 0.3297, 0.8331, 0.0017], ["S", 0.3307, 0.8354, 0.1195], ["W", 0.8307, 0.501, 0.0602], ["S", 0.4974, 0.1675, 0.0004], ["S", 0.4974, 0.1702, 0.1178], ["W", 0.9974, 0.8347, 0.0606], ["S", 0.6659, 0.5026, 0.0005], ["S", 0.6632, 0.5003, 0.1185], ["W", 0.996, 0.3335, 0.0605], ["S", 0.6634, 0.0005, 0.0012], ["S", 0.6638, 0.002, 0.1192], ["Zr", 0.7958, 0.7462, 0.4937], ["O", 0.8964, 0.2661, 0.5945], ["Zr", 0.0227, 0.3563, 0.3613], ["P", 0.5779, 0.7558, 0.8273], ["O", 0.3225, 0.5052, 0.6793], ["Zr", 0.1684, 0.0984, 0.6153], ["O", 0.7988, 0.6538, 0.2106], ["O", 0.2676, 0.3035, 0.2355], ["O", 0.0212, 0.669, 0.829], ["O", 0.0069, 0.9244, 0.6314], ["O", 0.2154, 0.1824, 0.838], ["O", 0.1863, 0.1381, 0.4715], ["O", 0.6982, 0.3092, 0.4597], ["P", 0.9488, 0.0385, 0.3227], ["P", 0.001, 0.5683, 0.6944], ["O", 0.4737, 0.6018, 0.8392], ["O", 0.5216, 0.3696, 0.4962], ["O", 0.5684, 0.0263, 0.4133], ["O", 0.4088, 0.9043, 0.722], ["O", 0.7973, 0.7146, 0.6833], ["O", 0.7584, 0.4888, 0.8288], ["Zr", 0.7975, 0.8128, 0.6157], ["O", 0.8244, 0.2165, 0.3763], ["Zr", 0.7112, 0.9746, 0.3751], ["Zr", 0.2647, 0.2049, 0.3927], ["O", 0.9257, 0.2118, 0.7481], ["P", 0.5999, 0.2819, 0.5033], ["P", 0.2348, 0.6614, 0.3863], ["O", 0.3245, 0.4097, 0.5064], ["O", 0.1106, 0.7262, 0.6928], ["P", 0.4586, 0.1351, 0.2744], ["O", 0.2257, 0.7691, 0.3526], ["O", 0.9091, 0.4883, 0.9022], ["P", 0.7415, 0.5647, 0.6998], ["O", 0.693, 0.4609, 0.6558], ["P", 0.3805, 0.362, 0.2729], ["P", 0.4655, 0.4707, 0.4787], ["O", 0.828, 0.0245, 0.6267], ["O", 0.0616, 0.7008, 0.2681], ["O", 0.6278, 0.9977, 0.5127], ["O", 0.1789, 0.016, 0.3726], ["O", 0.5735, 0.6173, 0.4954], ["O", 0.5482, 0.1817, 0.6328], ["O", 0.1981, 0.6965, 0.594], ["Zr", 0.7568, 0.3352, 0.6198], ["O", 0.3038, 0.0224, 0.6567], ["O", 0.2105, 0.0349, 0.5511], ["O", 0.4524, 0.2227, 0.3999], ["P", 0.804, 0.601, 0.381], ["O", 0.2862, 0.7558, 0.8425], ["P", 0.0436, 0.5571, 0.2529], ["P", 0.4166, 0.6169, 0.6403], ["P", 0.5195, 0.9238, 0.7585], ["P", 0.1641, 0.9974, 0.4948], ["O", 0.9332, 0.4851, 0.2137], ["O", 0.1277, 0.3107, 0.4227], ["O", 0.4834, 0.5233, 0.2741], ["O", 0.3085, 0.0221, 0.281], ["O", 0.4784, 0.2885, 0.2681], ["O", 0.7852, 0.9057, 0.5401], ["O", 0.1966, 0.5936, 0.2346], ["O", 0.6372, 0.514, 0.7421], ["O", 0.5154, 0.7843, 0.7736], ["O", 0.0885, 0.5432, 0.4041], ["P", 0.4347, 0.1798, 0.6664], ["P", 0.2607, 0.287, 0.793], ["O", 0.3308, 0.5648, 0.5886], ["Zr", 0.4365, 0.9298, 0.4719], ["O", 0.2512, 0.9399, 0.471], ["Zr", 0.1191, 0.8608, 0.3205], ["O", 0.1437, 0.5009, 0.5267], ["O", 0.3419, 0.3433, 0.331], ["P", 0.4216, 0.8876, 0.8594], ["P", 0.7605, 0.9951, 0.4997], ["Zr", 0.6376, 0.2407, 0.386], ["O", 0.4878, 0.13, 0.5089], ["O", 0.9515, 0.5088, 0.6422], ["O", 0.207, 0.2145, 0.7412], ["O", 0.4226, 0.7577, 0.6524], ["O", 0.7285, 0.8129, 0.8249], ["O", 0.7359, 0.9005, 0.4522], ["O", 0.3357, 0.7448, 0.4296], ["O", 0.8103, 0.0253, 0.3026], ["O", 0.4789, 0.2172, 0.8454], ["O", 0.7274, 0.2544, 0.7782], ["O", 0.943, 0.7138, 0.3597], ["Zr", 0.1335, 0.351, 0.7192], ["Zr", 0.2862, 0.8271, 0.6547], ["O", 0.0086, 0.8888, 0.4913], ["O", 0.4394, 0.4624, 0.4218], ["O", 0.3646, 0.2595, 0.645], ["O", 0.7738, 0.2428, 0.6864], ["O", 0.4212, 0.3779, 0.7938], ["O", 0.563, 0.1489, 0.3149], ["O", 0.5125, 0.1049, 0.2234], ["P", 0.9001, 0.5498, 0.8544], ["O", 0.0164, 0.4612, 0.3005], ["O", 0.8741, 0.5576, 0.7252], ["O", 0.6912, 0.3463, 0.5507], ["O", 0.567, 0.7893, 0.3528], ["O", 0.7725, 0.4511, 0.3689], ["O", 0.0624, 0.2233, 0.6544], ["Zr", 0.4865, 0.5851, 0.3485], ["O", 0.6821, 0.6157, 0.3595], ["O", 0.5657, 0.6519, 0.6315], ["O", 0.0509, 0.1674, 0.569], ["Zr", 0.5866, 0.3321, 0.7877], ["O", 0.0022, 0.9561, 0.2926], ["O", 0.809, 0.694, 0.5637], ["O", 0.89, 0.1414, 0.4919], ["O", 0.6719, 0.024, 0.7402], ["P", 0.9472, 0.1676, 0.6111], ["O", 0.1985, 0.3859, 0.794], ["O", 0.4232, 0.9814, 0.8987], ["O", 0.0617, 0.1971, 0.3298], ["O", 0.3655, 0.7549, 0.5255], ["O", 0.9022, 0.9784, 0.3773], ["O", 0.4929, 0.9828, 0.8085], ["O", 0.2894, 0.573, 0.3576], ["O", 0.53, 0.8333, 0.8681], ["O", 0.065, 0.495, 0.7233], ["O", 0.8039, 0.622, 0.4391], ["P", 0.2556, 0.6306, 0.5547], ["P", 0.7825, 0.1945, 0.7386], ["Zr", 0.1096, 0.299, 0.4943], ["O", 0.479, 0.2085, 0.7215], ["H", 0.193, 0.5509, 0.2022], ["H", 0.6136, 0.161, 0.22], ["H", 0.8429, 0.7271, 0.2355], ["H", 0.8415, 0.595, 0.2151], ["H", 0.4665, 0.5232, 0.8176], ["H", 0.4825, 0.1497, 0.8684], ["H", 0.1854, 0.7364, 0.8412], ["H", 0.3007, 0.1808, 0.8498]]}, "structure_after_r2scan": {"lattice_angstrom": [[10.97, 0.0, 0.0], [-5.485, 9.5, 0.0], [0.0, 0.0, 26.463]], "sites_fractional": [["W", 0.076, 0.6379, 0.0579], ["S", 0.7425, 0.3049, 0.9988], ["S", 0.7423, 0.3041, 0.1175], ["W", 0.2422, 0.971, 0.0573], ["S", 0.9087, 0.6376, 0.9988], ["S", 0.9095, 0.6384, 0.1174], ["W", 0.0761, 0.1383, 0.0575], ["S", 0.7425, 0.8046, 0.9987], ["S", 0.743, 0.8048, 0.1178], ["W", 0.2431, 0.4715, 0.0572], ["S", 0.9089, 0.1383, 0.9985], ["S", 0.9103, 0.1384, 0.1172], ["W", 0.4093, 0.8046, 0.0578], ["S", 0.0758, 0.4713, 0.9984], ["S", 0.0771, 0.4711, 0.1165], ["W", 0.4091, 0.3051, 0.0574], ["S", 0.0752, 0.9709, 0.9983], ["S", 0.0764, 0.9719, 0.117], ["W", 0.5764, 0.6381, 0.0582], ["S", 0.2426, 0.3046, 0.9979], ["S", 0.2426, 0.3049, 0.1166], ["W", 0.743, 0.9713, 0.0581], ["S", 0.4106, 0.6387, 0.9984], ["S", 0.4089, 0.6376, 0.1172], ["W", 0.5755, 0.138, 0.0578], ["S", 0.2423, 0.8037, 0.9984], ["S", 0.2428, 0.8052, 0.1172], ["W", 0.7423, 0.4713, 0.0584], ["S", 0.4095, 0.1386, 0.9982], ["S", 0.4075, 0.1381, 0.1164], ["W", 0.909, 0.8046, 0.058], ["S", 0.5769, 0.4722, 0.9987], ["S", 0.5748, 0.4702, 0.1176], ["W", 0.9094, 0.3046, 0.0579], ["S", 0.5768, 0.9716, 0.9988], ["S", 0.5758, 0.9713, 0.1171], ["Zr", 0.8241, 0.7598, 0.4915], ["O", 0.9245, 0.2782, 0.5976], ["Zr", 0.0455, 0.3651, 0.3626], ["P", 0.5948, 0.7707, 0.8313], ["O", 0.3503, 0.509, 0.679], ["Zr", 0.1948, 0.1095, 0.6165], ["O", 0.7585, 0.5658, 0.2421], ["O", 0.2743, 0.3485, 0.2397], ["O", 0.0351, 0.64, 0.8374], ["O", 0.0331, 0.933, 0.6298], ["O", 0.2369, 0.2051, 0.8416], ["O", 0.2135, 0.1482, 0.4698], ["O", 0.7245, 0.3194, 0.4584], ["P", 0.9784, 0.0438, 0.3242], ["P", 0.0283, 0.583, 0.6904], ["O", 0.4945, 0.614, 0.8403], ["O", 0.5548, 0.3858, 0.4963], ["O", 0.5918, 0.0378, 0.4119], ["O", 0.4416, 0.9223, 0.7208], ["O", 0.8212, 0.7214, 0.6835], ["O", 0.7722, 0.4849, 0.8387], ["Zr", 0.8237, 0.8203, 0.615], ["O", 0.8471, 0.2253, 0.3762], ["Zr", 0.7416, 0.9877, 0.3753], ["Zr", 0.2862, 0.213, 0.3903], ["O", 0.9531, 0.2288, 0.7485], ["P", 0.6276, 0.2928, 0.5021], ["P", 0.259, 0.6724, 0.3885], ["O", 0.3537, 0.4199, 0.5076], ["O", 0.1384, 0.7408, 0.6902], ["P", 0.4776, 0.1575, 0.268], ["O", 0.2494, 0.7829, 0.3569], ["O", 0.9224, 0.3893, 0.8781], ["P", 0.768, 0.5733, 0.7017], ["O", 0.714, 0.4663, 0.6586], ["P", 0.3978, 0.3879, 0.2717], ["P", 0.4927, 0.4814, 0.4783], ["O", 0.8528, 0.0332, 0.6273], ["O", 0.1317, 0.7159, 0.2648], ["O", 0.6554, 0.0113, 0.5128], ["O", 0.2125, 0.0267, 0.3691], ["O", 0.6018, 0.6298, 0.4935], ["O", 0.5707, 0.1902, 0.634], ["O", 0.2289, 0.7116, 0.5938], ["Zr", 0.779, 0.3443, 0.6202], ["O", 0.3277, 0.0341, 0.6593], ["O", 0.2407, 0.0531, 0.5511], ["O", 0.4777, 0.2368, 0.4008], ["P", 0.8337, 0.6135, 0.3775], ["O", 0.2981, 0.7745, 0.8324], ["P", 0.0842, 0.5609, 0.2517], ["P", 0.4419, 0.6236, 0.6408], ["P", 0.545, 0.9393, 0.7604], ["P", 0.1922, 0.0108, 0.4952], ["O", 0.9624, 0.4943, 0.217], ["O", 0.1537, 0.3241, 0.4245], ["O", 0.5098, 0.5468, 0.2748], ["O", 0.3336, 0.0332, 0.2761], ["O", 0.4754, 0.2997, 0.2588], ["O", 0.8111, 0.9165, 0.5405], ["O", 0.2215, 0.5638, 0.2332], ["O", 0.6716, 0.5255, 0.7463], ["O", 0.539, 0.7995, 0.7754], ["O", 0.1138, 0.5524, 0.4063], ["P", 0.4595, 0.191, 0.6686], ["P", 0.2855, 0.3026, 0.795], ["O", 0.3553, 0.5736, 0.5892], ["Zr", 0.4642, 0.943, 0.4709], ["O", 0.2767, 0.9493, 0.472], ["Zr", 0.1515, 0.8697, 0.3152], ["O", 0.1739, 0.5172, 0.5262], ["O", 0.3722, 0.3618, 0.331], ["P", 0.4266, 0.894, 0.858], ["P", 0.7881, 0.0078, 0.5005], ["Zr", 0.6578, 0.2524, 0.3831], ["O", 0.5131, 0.1417, 0.508], ["O", 0.9721, 0.5268, 0.6385], ["O", 0.2289, 0.2237, 0.7444], ["O", 0.4452, 0.7617, 0.655], ["O", 0.7463, 0.8355, 0.8311], ["O", 0.7652, 0.9151, 0.4526], ["O", 0.3605, 0.7537, 0.4321], ["O", 0.8432, 0.0387, 0.3046], ["O", 0.4921, 0.2208, 0.8473], ["O", 0.7565, 0.2746, 0.7787], ["O", 0.9668, 0.7191, 0.3507], ["Zr", 0.1603, 0.3621, 0.7195], ["Zr", 0.3176, 0.8423, 0.6544], ["O", 0.0364, 0.9027, 0.4932], ["O", 0.4622, 0.4709, 0.422], ["O", 0.3903, 0.2713, 0.6471], ["O", 0.7985, 0.2557, 0.6873], ["O", 0.4463, 0.3905, 0.7943], ["O", 0.5811, 0.183, 0.3109], ["O", 0.5388, 0.1303, 0.2189], ["P", 0.9145, 0.5042, 0.8538], ["O", 0.0483, 0.4721, 0.303], ["O", 0.9053, 0.5694, 0.7245], ["O", 0.7181, 0.3528, 0.5503], ["O", 0.5941, 0.8028, 0.3557], ["O", 0.8013, 0.4617, 0.3698], ["O", 0.0879, 0.2274, 0.656], ["Zr", 0.5128, 0.5984, 0.3494], ["O", 0.7063, 0.6236, 0.3593], ["O", 0.591, 0.6599, 0.6309], ["O", 0.0767, 0.1785, 0.5701], ["Zr", 0.6067, 0.3386, 0.7922], ["O", 0.0301, 0.9645, 0.2919], ["O", 0.8327, 0.7034, 0.5623], ["O", 0.9176, 0.154, 0.4934], ["O", 0.6999, 0.041, 0.7436], ["P", 0.9731, 0.1765, 0.6125], ["O", 0.2283, 0.4058, 0.7931], ["O", 0.4189, 0.9824, 0.8973], ["O", 0.0927, 0.2015, 0.3346], ["O", 0.4002, 0.7691, 0.5269], ["O", 0.9282, 0.9789, 0.378], ["O", 0.5151, 0.9975, 0.8095], ["O", 0.3165, 0.5887, 0.3587], ["O", 0.5317, 0.8375, 0.8699], ["O", 0.0941, 0.5067, 0.7159], ["O", 0.8448, 0.648, 0.4354], ["P", 0.2863, 0.6449, 0.5548], ["P", 0.8088, 0.2098, 0.74], ["Zr", 0.1387, 0.3139, 0.4953], ["O", 0.5047, 0.2193, 0.7235], ["H", 0.2199, 0.4725, 0.2286], ["H", 0.6301, 0.2051, 0.2078], ["H", 0.8081, 0.6647, 0.2498], ["H", 0.8326, 0.5472, 0.2301], ["H", 0.4946, 0.5394, 0.8188], ["H", 0.4837, 0.1503, 0.872], ["H", 0.1914, 0.7252, 0.8401], ["H", 0.3174, 0.1969, 0.8549]]}, "definitions": "The barrier for holes is the channel's valence edge less the insulator's, and that for electrons is the insulator's conduction edge less the channel's. By our own rule, the glass's valence edge passes over one filled level for every 20 anions, which in oxides usually puts it 0.2 to 0.7 eV under the highest, and with nitrogen can put it further. Its conduction edge passes over up to as many empty levels that are spread over fewer than ten atoms.", "run_times": ["r²SCAN and HSE06 on the channel in our DFT code, 2 runs (3 to 12 atoms): 22 to 28 s each on 16 vCPUs (AMD EPYC, Intel Xeon).", "melt, quench and vibrations of the glass with PET-MAD, 6 runs (99 atoms): 1,820 to 2,513 s each on 4 vCPUs (AMD EPYC).", "r²SCAN relaxation of the glass in our DFT code, 6 runs (99 atoms): 142 to 941 s each on 16 vCPUs (AMD EPYC, Intel Xeon).", "levels of the glass in our DFT code, once with HSE06 and twice with dielectric-dependent PBE0, 6 runs (99 atoms): 174 to 318 s each on 16 vCPUs (AMD EPYC).", "melt and quench of the film with PET-MAD, 16 runs (134 atoms): 1,453 to 2,413 s each on 4 vCPUs (AMD EPYC, Intel Xeon).", "relaxation of the sheet on the film with PET-MAD and D3, 16 runs (170 atoms): 520 to 1,025 s each on 4 vCPUs (AMD EPYC).", "r²SCAN+rVV10 relaxation of the stack in our DFT code, 16 runs (170 atoms): 60 to 242 s each on 16 vCPUs (AMD EPYC, Intel Xeon)."]}